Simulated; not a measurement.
{"formula": "Ca2PdPtSn4", "space_group": "Amm2", "property": "Bader charges", "method": {"name": "r²SCAN, with Bader's analysis of the density", "program": "our DFT code", "known_error": "In our tests on over 100 crystals, our DFT code's and VASP's mean charges of an element differed by 0.01 e in the median, and by about 0.3 e at most, in perchlorates, where our DFT code's match a calculation with all the electrons."}, "notes": ["Sites are numbered by element in the order of the structure's list, and are given only where an element's atoms differ by 0.05 e or more.", "A Bader charge is not an oxidation state: in a salt it's usually smaller, and in an alloy it also counts how the atoms share the space.", "Our own script averages the atoms' charges, and gives any maximum of the density on a bond between two like atoms of a non-metal or metalloid to those atoms.", "Electrons between the atoms, as in an electride, count as an atom's unless the density has a maximum there.", "The values leave out spin–orbit coupling."], "values": {"mean_charges_e": {"Ca": 1.39, "Pd": -1.02, "Pt": -1.47, "Sn": -0.07}, "charges_of_unlike_sites_e": {"Sn1": -0.13, "Sn2": -0.01}, "mean_basin_volumes_Å3": {"Ca": 14.5, "Pd": 23.3, "Pt": 26.9, "Sn": 26.6}}, "structure": {"cell": {"a": 7.504, "b": 4.409, "c": 11.216}, "sites": [["Ca", "2a", 0, 0, 0], ["Ca", "2b", 0.5, 0, 0.1389], ["Pd", "2a", 0, 0, 0.2728], ["Pt", "2b", 0.5, 0, 0.866], ["Sn", "4c", 0.2052, 0, 0.7106], ["Sn", "4c", 0.2944, 0, 0.4258]], "relaxed_in": "r²SCAN", "starting_structure": "a calculated one from the Open Quantum Materials Database"}, "ground_state": {"method": "r²SCAN", "program": "our DFT code", "energy_above_hull_meV_per_atom": 5, "magnetic_order": "none"}, "run_times": {"this_property": ["Our DFT code, r²SCAN single point with Bader charges (8 atoms, 540 k-points): 52 s on 4 vCPUs (AMD EPYC)."]}}